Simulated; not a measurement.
{"formula": "La2NiPt", "space_group": "P2_1/m", "property": "Bader charges", "method": {"name": "r²SCAN, with Bader's analysis of the density", "program": "our DFT code", "known_error": "In our tests on over 100 crystals, our DFT code's and VASP's mean charges of an element differed by 0.01 e in the median, and by about 0.3 e at most, in perchlorates, where our DFT code's match a calculation with all the electrons."}, "notes": ["Sites are numbered by element in the order of the structure's list, and are given only where an element's atoms differ by 0.05 e or more.", "A Bader charge is not an oxidation state: in a salt it's usually smaller, and in an alloy it also counts how the atoms share the space.", "Our own script averages the atoms' charges, and gives any maximum of the density on a bond between two like atoms of a non-metal or metalloid to those atoms.", "Electrons between the atoms, as in an electride, count as an atom's unless the density has a maximum there.", "The values leave out spin–orbit coupling."], "structure": {"cell": {"a": 5.867, "b": 4.429, "c": 7.9, "beta": 109.97}, "sites": [["La", "2e", 0.2277, 0.25, 0.4358], ["La", "2e", 0.23, 0.25, 0.929], ["Ni", "2e", 0.6626, 0.25, 0.2928], ["Pt", "2e", 0.6669, 0.25, 0.7909]], "relaxed_in": "r²SCAN", "starting_structure": "a calculated one from the Alexandria database"}, "values": {"mean_charges_e": {"La": 1.34, "Ni": -1.01, "Pt": -1.67}, "charges_of_unlike_sites_e": {"La1": 1.31, "La2": 1.37}, "mean_basin_volumes_Å3": {"La": 22.9, "Ni": 21.7, "Pt": 28.9}}, "ground_state": {"method": "r²SCAN", "program": "our DFT code", "energy_above_hull_meV_per_atom": 6, "magnetic_order": "none"}, "run_times": {"this_property": ["Our DFT code, r²SCAN single point with Bader charges (8 atoms, 490 k-points): 20 s on 16 vCPUs (AMD EPYC)."]}}